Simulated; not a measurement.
{"formula": "Sr2Mn3(HPO4)2(PO4)2", "space_group": "P2_1/c", "property": "electric field gradients and quadrupole couplings", "method": {"name": "r²SCAN+U (U = 1.7 eV on Mn)", "program": "dft", "known_error": "In our tests on 74 crystals, none a known magnet or with a U, 83 quadrupole couplings lay typically 10% from the measured ones, but small ones can be far off, and in four salts with nearly degenerate d orbitals Fe's Mössbauer splittings were mostly 1.6 to 3 times too large."}, "notes": ["The gradients are for atoms at rest. Vzz is the tensor's principal value of largest size. A coupling is the size of eQVzz/h, for the isotope's tabulated quadrupole moment Q (Stone, IAEA, INDC(NDS)-0833, 2021). A site's number counts its element's sites in the structure's order.", "The gradients are those of the magnetic state, whose order, uneven filling of the orbitals or slight distortion can give a site a gradient or an asymmetry that the structure's symmetry forbids. Where it makes a site's atoms differ, the largest is given. An NQR line leaves out the hyperfine field of that order, which would split it.", "Our tests had no ²H. Where water or a CH₃, NH₃ or NH₄ group turns, a measured coupling is an average, and can be far smaller.", "The remaining notes are on the crystal's structure and ground state.", "In our tests on oxides of divalent Mn or Ni, the gap in r²SCAN with a U was mostly too narrow, by up to 1.8 eV.", "r²SCAN+U can choose the wrong magnetic order, or give one to a crystal that really has none."], "caution": "Some of these results are doubtful; see the notes after them.", "values": {"sites": {"Sr": {"Vzz_1e21_V_per_m2": 4.74, "asymmetry": 0.6, "isotope": "87Sr", "quadrupole_coupling_size_MHz": 35.0, "highest_NQR_line_MHz": 5.66}, "Mn1": {"Vzz_1e21_V_per_m2": -1.05, "asymmetry": 0.91, "Vzz_axis": "at 12° to its shortest bond (to O)", "isotope": "55Mn", "quadrupole_coupling_size_MHz": 8.37, "highest_NQR_line_MHz": 2.25}, "Mn2": {"Vzz_1e21_V_per_m2": 4.94, "asymmetry": 0.59, "Vzz_axis": "at 60° to its shortest bond (to O)", "isotope": "55Mn", "quadrupole_coupling_size_MHz": 39.4, "highest_NQR_line_MHz": 11.2}, "H": {"Vzz_1e21_V_per_m2": 1.94, "asymmetry": 0.13, "isotope": "2H", "quadrupole_coupling_size_MHz": 0.134, "highest_NQR_line_MHz": 0.105}, "P1": {"Vzz_1e21_V_per_m2": 0.47, "asymmetry": 0.76}, "P2": {"Vzz_1e21_V_per_m2": 2.87, "asymmetry": 0.21}, "O1": {"Vzz_1e21_V_per_m2": 8.97, "asymmetry": 0.48, "isotope": "17O", "quadrupole_coupling_size_MHz": 5.55, "highest_NQR_line_MHz": 1.6}, "O2": {"Vzz_1e21_V_per_m2": 8.64, "asymmetry": 0.62, "isotope": "17O", "quadrupole_coupling_size_MHz": 5.35, "highest_NQR_line_MHz": 1.51}, "O3": {"Vzz_1e21_V_per_m2": 8.5, "asymmetry": 0.23, "isotope": "17O", "quadrupole_coupling_size_MHz": 5.26, "highest_NQR_line_MHz": 1.56}, "O4": {"Vzz_1e21_V_per_m2": 8.22, "asymmetry": 0.28, "isotope": "17O", "quadrupole_coupling_size_MHz": 5.09, "highest_NQR_line_MHz": 1.5}, "O5": {"Vzz_1e21_V_per_m2": 8.68, "asymmetry": 0.09, "isotope": "17O", "quadrupole_coupling_size_MHz": 5.38, "highest_NQR_line_MHz": 1.61}, "O6": {"Vzz_1e21_V_per_m2": 8.17, "asymmetry": 0.12, "isotope": "17O", "quadrupole_coupling_size_MHz": 5.06, "highest_NQR_line_MHz": 1.51}, "O7": {"Vzz_1e21_V_per_m2": 7.59, "asymmetry": 0.13, "isotope": "17O", "quadrupole_coupling_size_MHz": 4.7, "highest_NQR_line_MHz": 1.4}, "O8": {"Vzz_1e21_V_per_m2": 10.2, "asymmetry": 0.92, "isotope": "17O", "quadrupole_coupling_size_MHz": 6.34, "highest_NQR_line_MHz": 1.7}}}, "structure": {"cell": {"a": 7.86, "b": 8.758, "c": 9.655, "beta": 101.67}, "sites": [["Sr", "4e", 0.4265, 0.0231, 0.2662], ["Mn", "2a", 0, 0, 0], ["Mn", "4e", 0.106, 0.6437, 0.0952], ["H", "4e", 0.3954, 0.1575, 0.9285], ["P", "4e", 0.144, 0.2029, 0.7305], ["P", "4e", 0.3503, 0.7155, 0.438], ["O", "4e", 0.0601, 0.1799, 0.8601], ["O", "4e", 0.063, 0.0945, 0.6091], ["O", "4e", 0.1205, 0.1293, 0.1849], ["O", "4e", 0.2427, 0.6246, 0.5244], ["O", "4e", 0.299, 0.6965, 0.2783], ["O", "4e", 0.3419, 0.1715, 0.7746], ["O", "4e", 0.3513, 0.6167, 0.9855], ["O", "4e", 0.4563, 0.1547, 0.0331]], "relaxed_in": "r²SCAN+U (U = 1.7 eV on Mn)", "starting_structure": "a measured one from the Crystallography Open Database"}, "ground_state": {"method": "r²SCAN+U", "program": "dft", "energy_above_hull_meV_per_atom": 0, "magnetic_order": "antiferromagnetic"}, "notes_on_the_results": {"notes": ["By Löwdin's projections, Mn1's d orbitals hold 5.20 electrons, and dxy + dx²−y² − (dxz + dyz)/2 − dz² is 0.00, with z along the axis of Vzz; Mn2's d orbitals hold 5.20 electrons, and dxy + dx²−y² − (dxz + dyz)/2 − dz² is +0.02, with z along the axis of Vzz. These counts move charge from anions to cations, so they compare only between sites with like neighbours, and to about 0.03 electron. A positive imbalance makes Vzz more positive, but uneven p orbitals, which aren't counted, often outweigh it.", "Where the asymmetry is near 1, Vzz's sign and axis say little.", "The remaining notes are on the crystal's structure and ground state.", "In rougher runs, whose k-points may differ, another magnetic order lies only 2.7 meV per Mn above the one that is given, and has a gap in r²SCAN+U that is about 0.4 eV narrower."]}, "run_times": {"this_property": ["r²SCAN+U single point with electric field gradients (54 atoms, 60 k-points, spin-polarised): 1.8 min on 16 vCPUs (AMD EPYC).", "r²SCAN+U single point (54 atoms, 60 k-points, spin-polarised): 2.6 min on 16 vCPUs (AMD EPYC).", "Together these used 71 vCPU-minutes."]}}